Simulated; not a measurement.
{"material": "CrB on BP(110)", "family": "metallic compounds on III–V and II–VI semiconductors", "design": {"semiconductor": "BP", "face": "(110)", "contact": "CrB"}, "name": "CrB on BP(110)", "semiconductor": "BP", "semiconductor_face": "(110)", "contact": "CrB", "contact_structure": "relaxed from COD 9008948", "contact_space_group": "Cmcm", "spin": "none, so any magnetic order is left out", "terminating_element": null, "segregated_element": null, "method": "Periodic cells of alternating semiconductor and contact, each with two interfaces and its own orientation of the contact, which takes the strain. The learned potential PET-MAD chose each cell's endings and arrangement. Our DFT code then relaxed all but the semiconductor's middle in r²SCAN (PAW, 480 eV). A barrier joins r²SCAN's Fermi level to the bulk's HSE06 band edges through the electrostatic potential in that middle, with spin–orbit coupling in the valence edge. It and the interface energy are means of the cell's two interfaces. The interface energy is against the bulk semiconductor and the strained contact, whose strain energy is the learned potential's, at the chemical potentials given, which are in the middle of any range that is left free, and against the pure element for any added atoms. That with no reservoir has each cell at the potentials that favour it least, of those that the two crystals allow. A relaxation has settled once its forces are under 0.12 eV/Å and the next step promises under 0.03 eV, or once they are under 0.35 eV/Å and two steps have gained under 0.03 eV.", "check_against_measurements": {"summary": "This method failed its comparison with measurements on such contacts. Against 47 published barriers of cleanly laid contacts on III–V crystals, nearly all pure metals and two on an antimony-covered face, it was 0.30 eV off (root mean square), and 0.19 eV too low on average. The difference between two contacts on one crystal was 0.22 eV off, which is worse than the 0.17 eV of predicting none, though the difference between two semiconductors under one metal did beat that. These compounds, the ordered alloys and interface energies are unchecked. So these values are this method's, and aren't known to be a real contact's.", "properties": {}}, "notes": ["with one cell, the barrier is that of the arrangement found, and another search could give a different one", "every interface is clean and at 0 K; the search lets the outer 3 to 4 Å of each crystal mix, which for a reactive metal can take up most or all of the contact, as that may be only 11 Å thick", "the search is short and can miss the lowest arrangement, and the barriers have no image lowering or band bending", "the k-mesh is shifted to leave out the zone's centre, so states at a band's very edge aren't sampled; a negative barrier means that the Fermi level lies in the band, and its size is rough", "VASP supplied the band edges' small steps from the k-mesh to the true extrema, and the spin–orbit shift"], "electron_barrier_eV": 1.11, "hole_barrier_eV": 0.84, "hse06_band_gap_eV": 1.95, "interface_energy_J_per_m2": 3.1, "interface_energy_with_no_reservoir_J_per_m2": 3.19, "values_are": "means over the cells", "cells_without_a_result": 0, "barrier_standard_error_eV": 0.14, "barrier_standard_error_is": "from the 0.14 eV by which such a contact's cells usually scatter", "chemical_potentials_against_the_elements_eV": {"B": -0.48, "P": -0.48, "Cr": -0.61}, "cells": [{"contact_face": "(001)", "contact_strains_percent": [0.7, -4.4], "area_angstrom2": 43.6, "formula": "B76Cr36P39", "electron_barrier_eV": 1.11, "hole_barrier_eV": 0.84, "interface_energy_J_per_m2": 3.1, "rough_electron_barriers_at_the_semiconductors_upper_and_lower_faces_from_the_field_in_its_middle_eV": [1.02, 1.19], "k_mesh": [6, 4, 1], "largest_force_eV_per_angstrom": 0.097, "relaxation_settled": true, "thickest_mixed_layer_angstrom": 0.0, "contact_atoms": 72, "contact_atoms_over_3.6_angstrom_from_the_semiconductors": 41, "structure_from_the_learned_potential": {"lattice_angstrom": [[3.205, 4.532, 0.0], [-6.409, 4.532, 0.0], [1.557, -2.3, 34.558]], "species": ["B", "B", "Cr", "Cr", "Cr", "B", "Cr", "B", "Cr", "Cr", "B", "Cr", "Cr", "B", "B", "B", "B", "Cr", "Cr", "B", "B", "Cr", "B", "Cr", "B", "B", "B", "P", "P", "B", "P", "P", "B", "P", "P", "B", "B", "B", "P", "B", "P", "B", "P", "B", "P", "B", "P", "B", "P", "B", "P", "B", "P", "B", "P", "B", "P", "B", "P", "B", "P", "B", "P", "B", "P", "B", "P", "B", "P", "B", "P", "B", "P", "B", "P", "B", "P", "B", "P", "B", "P", "B", "P", "B", "P", "P", "B", "B", "P", "P", "B", "B", "P", "P", "B", "B", "P", "B", "P", "B", "P", "P", "B", "B", "B", "Cr", "Cr", "Cr", "B", "B", "Cr", "B", "B", "B", "B", "Cr", "Cr", "Cr", "Cr", "B", "B", "Cr", "Cr", "Cr", "Cr", "B", "B", "B", "B", "B", "B", "Cr", "Cr", "Cr", "Cr", "Cr", "Cr", "Cr", "Cr", "B", "B", "B", "B", "B", "B", "B", "B", "Cr", "Cr", "Cr", "Cr"], "cartesian_positions_angstrom": [[-2.2, 2.985, -13.646], [-0.604, 5.249, -13.64], [-1.145, 7.33, -13.643], [-2.74, 5.068, -13.624], [1.269, 3.932, -13.604], [-2.992, 8.637, -13.592], [-0.329, 1.662, -13.599], [-4.591, 6.375, -13.585], [0.741, 6.002, -12.243], [-0.85, 3.736, -12.206], [-3.056, 3.577, -12.176], [-3.24, 7.115, -12.154], [-4.856, 4.856, -12.144], [-1.405, 5.825, -12.122], [2.607, 4.68, -12.091], [1.025, 2.43, -12.074], [-2.158, 3.001, -10.815], [-0.396, 1.738, -10.729], [-2.711, 5.035, -10.712], [-0.558, 5.157, -10.647], [-2.947, 8.68, -10.642], [-1.093, 7.254, -10.585], [-4.602, 6.242, -10.594], [1.254, 3.912, -10.603], [0.837, 5.962, -10.109], [-4.788, 6.757, -8.944], [-1.842, 6.509, -8.873], [-3.006, 3.684, -8.875], [-3.165, 7.945, -8.873], [-1.601, 2.299, -8.763], [0.039, 3.364, -8.77], [-4.787, 5.68, -7.269], [0.025, 0.023, -7.26], [-1.598, 1.132, -7.21], [-1.603, 5.646, -7.188], [0.009, 4.531, -7.186], [-3.218, 4.544, -7.146], [-1.601, 6.806, -5.602], [-3.209, 3.388, -5.596], [1.606, 2.273, -5.634], [-3.197, 7.944, -5.634], [-1.598, 2.261, -5.601], [0.002, 3.394, -5.598], [-3.205, 4.532, -4.006], [-1.602, 5.665, -4.006], [0.0, 0.0, -4.006], [-4.807, 5.665, -4.006], [0.0, 4.532, -4.006], [-1.602, 1.133, -4.006], [-1.602, 6.798, -2.403], [-3.205, 3.399, -2.403], [1.602, 2.266, -2.403], [-3.205, 7.931, -2.403], [-1.602, 2.266, -2.403], [0.0, 3.399, -2.403], [-3.205, 4.532, -0.801], [-1.602, 5.665, -0.801], [0.0, 0.0, -0.801], [-4.807, 5.665, -0.801], [0.0, 4.532, -0.801], [-1.602, 1.133, -0.801], [-1.602, 6.798, 0.801], [-3.205, 3.399, 0.801], [1.602, 2.266, 0.801], [-3.205, 7.931, 0.801], [-1.602, 2.266, 0.801], [0.0, 3.399, 0.801], [-3.205, 4.532, 2.403], [-1.602, 5.665, 2.403], [0.0, 0.0, 2.403], [-4.807, 5.665, 2.403], [0.0, 4.532, 2.403], [-1.602, 1.133, 2.403], [-1.602, 6.798, 4.006], [-3.205, 3.399, 4.006], [1.602, 2.266, 4.006], [-3.205, 7.931, 4.006], [-1.602, 2.266, 4.006], [0.0, 3.399, 4.006], [-3.203, 4.54, 5.616], [-1.6, 5.677, 5.636], [0.001, 0.0, 5.615], [-4.802, 5.661, 5.599], [-0.012, 4.518, 5.603], [-1.619, 1.118, 5.604], [-0.019, 3.336, 7.166], [-4.799, 6.79, 7.188], [-1.637, 2.254, 7.196], [-3.207, 7.942, 7.234], [-3.198, 3.426, 7.237], [-1.589, 6.823, 7.271], [-0.031, 4.429, 8.712], [1.517, 5.633, 8.777], [-4.798, 5.703, 8.811], [-0.02, 0.061, 8.81], [-3.181, 4.588, 8.849], [-1.542, 5.65, 8.876], [1.646, 2.323, 10.363], [0.149, 3.579, 10.482], [-2.264, 1.811, 10.486], [-3.162, 3.554, 10.502], [-3.358, 8.187, 10.521], [-0.892, 6.351, 10.624], [0.765, 1.62, 11.629], [-0.576, 0.559, 11.979], [-5.064, 3.791, 12.1], [-1.22, 2.748, 12.111], [0.356, 5.117, 12.175], [-1.444, 6.21, 12.216], [-2.949, 4.158, 12.259], [-3.669, 6.249, 12.274], [-1.443, 1.227, 13.556], [0.152, 3.527, 13.558], [-2.223, 6.94, 13.618], [-3.86, 4.66, 13.646], [0.71, 1.426, 13.643], [2.32, 3.66, 13.644], [-3.282, 2.561, 13.718], [-1.686, 4.826, 13.725], [0.96, 2.944, 15.06], [-0.638, 0.667, 15.07], [-1.178, 2.758, 15.072], [0.424, 5.027, 15.085], [-5.2, 3.908, 15.106], [-3.589, 6.167, 15.116], [-1.44, 6.356, 15.12], [-3.048, 4.08, 15.128], [0.141, 3.524, 16.541], [-1.458, 1.259, 16.543], [-2.264, 6.929, 16.572], [-3.867, 4.665, 16.574], [-1.704, 4.834, 16.57], [-3.307, 2.568, 16.569], [2.294, 3.701, 16.553], [0.694, 1.436, 16.56], [-3.588, 6.166, 18.032], [-5.192, 3.9, 18.026], [0.416, 5.032, 18.014], [-1.188, 2.768, 18.01], [0.968, 2.941, 18.009], [-0.634, 0.675, 18.009], [-1.433, 6.341, 18.03], [-3.036, 4.074, 18.03], [0.138, 3.526, 19.465], [-1.463, 1.265, 19.464], [-2.258, 6.927, 19.496], [-3.862, 4.657, 19.498], [-1.708, 4.834, 19.487], [-3.308, 2.568, 19.487], [2.299, 3.7, 19.466], [0.699, 1.435, 19.471]]}, "structure_relaxed_in_r2scan": {"lattice_angstrom": [[3.205, 4.532, 0.0], [-6.409, 4.532, 0.0], [1.569, -2.354, 34.571]], "species": ["B", "B", "Cr", "Cr", "Cr", "B", "Cr", "B", "Cr", "Cr", "B", "Cr", "Cr", "B", "B", "B", "B", "Cr", "Cr", "B", "B", "Cr", "B", "Cr", "B", "B", "B", "P", "P", "B", "P", "P", "B", "P", "P", "B", "B", "B", "P", "B", "P", "B", "P", "B", "P", "B", "P", "B", "P", "B", "P", "B", "P", "B", "P", "B", "P", "B", "P", "B", "P", "B", "P", "B", "P", "B", "P", "B", "P", "B", "P", "B", "P", "B", "P", "B", "P", "B", "P", "B", "P", "B", "P", "B", "P", "P", "B", "B", "P", "P", "B", "B", "P", "P", "B", "B", "P", "B", "P", "B", "P", "P", "B", "B", "B", "Cr", "Cr", "Cr", "B", "B", "Cr", "B", "B", "B", "B", "Cr", "Cr", "Cr", "Cr", "B", "B", "Cr", "Cr", "Cr", "Cr", "B", "B", "B", "B", "B", "B", "Cr", "Cr", "Cr", "Cr", "Cr", "Cr", "Cr", "Cr", "B", "B", "B", "B", "B", "B", "B", "B", "Cr", "Cr", "Cr", "Cr"], "cartesian_positions_angstrom": [[-2.167, 3.04, -13.632], [-0.574, 5.308, -13.623], [-1.108, 7.382, -13.645], [-2.707, 5.122, -13.627], [1.305, 3.989, -13.599], [-2.971, 8.698, -13.585], [-0.293, 1.724, -13.591], [-4.567, 6.436, -13.575], [0.776, 6.058, -12.217], [-0.816, 3.784, -12.207], [-3.023, 3.635, -12.161], [-3.224, 7.174, -12.147], [-4.831, 4.906, -12.154], [-1.377, 5.875, -12.107], [2.623, 4.756, -12.073], [1.043, 2.494, -12.052], [-2.128, 3.07, -10.807], [-0.344, 1.781, -10.663], [-2.674, 5.093, -10.676], [-0.536, 5.228, -10.634], [-2.944, 8.725, -10.643], [-1.057, 7.326, -10.602], [-4.58, 6.288, -10.6], [1.288, 3.977, -10.577], [0.821, 6.066, -10.064], [-4.819, 6.773, -8.926], [-1.94, 6.396, -8.961], [-2.989, 3.705, -8.864], [-3.158, 7.952, -8.873], [-1.599, 2.335, -8.719], [0.039, 3.382, -8.74], [-4.782, 5.686, -7.253], [0.029, 0.026, -7.245], [-1.594, 1.137, -7.188], [-1.608, 5.65, -7.205], [0.012, 4.539, -7.169], [-3.221, 4.549, -7.128], [-1.601, 6.804, -5.608], [-3.209, 3.388, -5.591], [1.606, 2.274, -5.628], [-3.194, 7.942, -5.63], [-1.597, 2.265, -5.59], [0.005, 3.399, -5.593], [-3.205, 4.532, -4.006], [-1.602, 5.665, -4.006], [0.0, 0.0, -4.006], [-4.807, 5.665, -4.006], [0.0, 4.532, -4.006], [-1.602, 1.133, -4.006], [-1.602, 6.798, -2.403], [-3.205, 3.399, -2.403], [1.602, 2.266, -2.403], [-3.205, 7.931, -2.403], [-1.602, 2.266, -2.403], [0.0, 3.399, -2.403], [-3.205, 4.532, -0.801], [-1.602, 5.665, -0.801], [0.0, 0.0, -0.801], [-4.807, 5.665, -0.801], [0.0, 4.532, -0.801], [-1.602, 1.133, -0.801], [-1.602, 6.798, 0.801], [-3.205, 3.399, 0.801], [1.602, 2.266, 0.801], [-3.205, 7.931, 0.801], [-1.602, 2.266, 0.801], [0.0, 3.399, 0.801], [-3.205, 4.532, 2.403], [-1.602, 5.665, 2.403], [0.0, 0.0, 2.403], [-4.807, 5.665, 2.403], [0.0, 4.532, 2.403], [-1.602, 1.133, 2.403], [-1.602, 6.798, 4.006], [-3.205, 3.399, 4.006], [1.602, 2.266, 4.006], [-3.205, 7.931, 4.006], [-1.602, 2.266, 4.006], [0.0, 3.399, 4.006], [-3.202, 4.54, 5.613], [-1.599, 5.68, 5.633], [-0.001, -0.002, 5.62], [-4.8, 5.661, 5.599], [-0.011, 4.523, 5.592], [-1.618, 1.123, 5.598], [-0.015, 3.347, 7.149], [-4.801, 6.792, 7.186], [-1.632, 2.264, 7.178], [-3.209, 7.947, 7.246], [-3.197, 3.427, 7.228], [-1.59, 6.825, 7.268], [-0.018, 4.443, 8.694], [1.513, 5.659, 8.756], [-4.795, 5.702, 8.801], [-0.032, 0.07, 8.83], [-3.173, 4.592, 8.832], [-1.528, 5.661, 8.876], [1.66, 2.307, 10.36], [0.184, 3.568, 10.435], [-2.208, 1.843, 10.486], [-3.182, 3.58, 10.485], [-3.424, 8.236, 10.555], [-0.852, 6.367, 10.628], [0.816, 1.558, 11.621], [-0.526, 0.569, 12.034], [-5.044, 3.788, 12.08], [-1.146, 2.735, 12.097], [0.437, 5.119, 12.114], [-1.376, 6.197, 12.217], [-2.896, 4.144, 12.258], [-3.594, 6.19, 12.261], [-1.402, 1.234, 13.541], [0.198, 3.543, 13.562], [-2.179, 6.938, 13.603], [-3.812, 4.657, 13.642], [0.758, 1.429, 13.649], [2.357, 3.672, 13.663], [-3.238, 2.572, 13.704], [-1.644, 4.826, 13.731], [1.002, 2.948, 15.064], [-0.599, 0.676, 15.076], [-1.126, 2.756, 15.095], [0.478, 5.027, 15.092], [-5.158, 3.908, 15.115], [-3.542, 6.17, 15.124], [-1.394, 6.36, 15.114], [-3.006, 4.084, 15.129], [0.199, 3.522, 16.56], [-1.406, 1.255, 16.557], [-2.209, 6.922, 16.58], [-3.813, 4.66, 16.584], [-1.649, 4.832, 16.542], [-3.258, 2.568, 16.553], [2.352, 3.696, 16.537], [0.752, 1.433, 16.545], [-3.542, 6.164, 18.047], [-5.152, 3.902, 18.029], [0.465, 5.034, 18.034], [-1.14, 2.769, 18.026], [1.026, 2.939, 18.023], [-0.578, 0.67, 18.022], [-1.376, 6.336, 18.042], [-2.979, 4.07, 18.042], [0.195, 3.518, 19.479], [-1.406, 1.258, 19.477], [-2.207, 6.926, 19.505], [-3.809, 4.656, 19.509], [-1.658, 4.833, 19.523], [-3.26, 2.565, 19.528], [2.353, 3.693, 19.507], [0.755, 1.431, 19.506]]}}], "notes_on_the_results": {"notes": ["the search could add or remove atoms at the chemical potentials given, as if from a reservoir, and the interface energy includes what that gained; had the two crystals been their only source, with pure elements left over, the same cells would give 3.19 J/m², or less if those elements reacted in turn"]}, "run_times": ["structure search with the learned potential PET-MAD, 2 runs (142 to 151 atoms): 1,096 to 1,184 s each on 16 vCPUs (AMD EPYC).", "r²SCAN relaxation in our DFT code (151 atoms): 165 s on 16 vCPUs (AMD EPYC).", "r²SCAN single point in our DFT code (151 atoms): 613 s on 16 vCPUs (AMD EPYC)."]}